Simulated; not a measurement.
{"formula": "MgHf2In5", "space_group": "Pbam", "property": "orbital make-up of the electronic states", "method": {"name": "r²SCAN, with Löwdin's projections of the states", "program": "our DFT code", "known_error": "In our tests on 61 crystals, our DFT code and VASP agreed within 0.05 eV on a centre and 1 point on a share nine times in ten, but another choice of orbitals often changes a share by 10 to 60% of itself, and typically moves a centre by 0.1 eV, or by 0.3 for an early metal's d and 0.7 for a metal's p."}, "notes": ["Our DFT code projects the states on free atoms' orbitals, made orthogonal by Löwdin's method, and our own script averages over energy, so counts and shares are approximate.", "A shell's centre is the mean energy of the middle 80% of its filled states, over all its element's atoms, and its marks are the means around their 10% and 90% points. Its count includes its share of the bonds, so a formally empty shell has one too.", "Energies are from the Fermi level, and states are counted down to −17 eV. A shell may have gaps between its marks, so its centre is a mean and needn't be a level. Weight in a distant band can pull a mark far out, and the centre too.", "Densities of states are of both spins, and are converged to about 5%, except beside narrow peaks and in dips. Those at the Fermi level are averaged over about 0.1 eV, so beside a steep edge they take in its tail.", "The rest of the states lies in shells that aren't named, such as most elements' outer s, or in no orbital, as between the atoms. Most metals' empty p shells aren't projected on, so their neighbours' counts and shares take in part of that weight.", "These states are calculated without spin–orbit coupling, which would split Hf 5d and In 5p."], "values": {"filled_shells": {"Hf 5d": {"electrons_per_atom": 3.3, "centre_eV": -2.36, "lower_mark_eV": -5.9, "upper_mark_eV": -0.6}, "In 5s": {"electrons_per_atom": 1.1, "centre_eV": -6.3, "lower_mark_eV": -9.5, "upper_mark_eV": -2.4}, "In 5p": {"electrons_per_atom": 2.2, "centre_eV": -3.82, "lower_mark_eV": -8.0, "upper_mark_eV": -1.2}}, "states_at_the_fermi_level_per_eV_per_atom": 0.37, "mean_states_per_eV_per_atom_in_ranges_from_the_fermi_level": {"−1.5 to 0 eV": 0.33, "−0.3 to 0 eV": 0.33, "0 to 0.3 eV": 0.41, "0 to 1.5 eV": 0.67}, "shares_at_the_fermi_level_percent": {"Hf 5d": 42, "In 5p": 30, "In 5s": 15, "the rest": 12}, "states_at_the_fermi_level_per_eV_per_atom_of_its_element": {"Hf 5d": 0.62, "In 5s": 0.088, "In 5p": 0.18}}, "structure": {"cell": {"a": 6.228, "b": 12.495, "c": 4.443}, "sites": [["Mg", "2a", 0, 0, 0], ["Hf", "4h", 0.2314, 0.3689, 0.5], ["In", "2c", 0, 0.5, 0], ["In", "4g", 0.0127, 0.7549, 0], ["In", "4h", 0.2323, 0.1173, 0.5]], "relaxed_in": "r²SCAN", "starting_structure": "a calculated one from the Alexandria database"}, "ground_state": {"method": "r²SCAN", "program": "our DFT code", "energy_above_hull_meV_per_atom": 49, "magnetic_order": "none"}, "notes_on_the_results": {"notes": ["Within 1.5 eV of the Fermi level the density of states, per eV and atom and averaged over about 0.1 eV, is highest (0.95) at +1.25 eV. Within 1.5 eV of the Fermi level it is lowest (0.30) at −0.85 eV."]}, "run_times": {"this_property": ["Our DFT code, r²SCAN single point with density of states (16 atoms, 144 k-points, 990-point k-mesh for the density of states): 2.1 min on 16 vCPUs (Intel Xeon)."]}}